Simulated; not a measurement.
{"formula": "Ni(NH2SO3)2·4H2O", "space_group": "P-1", "property": "electric field gradients and quadrupole couplings", "method": {"name": "r²SCAN+U+rVV10 (U = 2.4 eV on Ni)", "program": "our DFT code", "known_error": "In our tests on 74 crystals, none a known magnet or with a U, 83 quadrupole couplings lay typically 10% from the measured ones, but small ones can be far off, and in four salts with nearly degenerate d orbitals Fe's Mössbauer splittings were mostly 1.6 to 3 times too large."}, "notes": ["The gradients are for atoms at rest. Vzz is the tensor's principal value of largest size. A coupling is the size of eQVzz/h, for the isotope's tabulated quadrupole moment Q (Stone, IAEA, INDC(NDS)-0833, 2021). A site's number counts its element's sites in the structure's order.", "The gradient at Ni is less sure than the known error says. In our repeats of gradients over 0.3 × 10²¹ V/m² that passed our other checks, our DFT code's and VASP's sizes differed by over a quarter at 17 of 48 sites of Ni and 12 of 44 of Ir, against 4% of all others.", "The gradients are those of the magnetic state, whose order, uneven filling of the orbitals or slight distortion can give a site a gradient or an asymmetry that the structure's symmetry forbids. Where it makes a site's atoms differ, the largest is given. An NQR line leaves out the hyperfine field of that order, which would split it.", "Our tests had no ²H, and no ¹⁴N in a molecule. Where water or a CH₃, NH₃ or NH₄ group turns, a measured coupling is an average, and can be far smaller.", "The remaining notes are on the crystal's structure and ground state.", "In our tests on oxides of divalent Mn or Ni, the gap in r²SCAN with a U was mostly too narrow, by up to 1.8 eV.", "r²SCAN+U+rVV10 can choose the wrong magnetic order, or give one to a crystal that really has none."], "caution": "Some of these results are doubtful; see the notes after them.", "structure": {"cell": {"a": 6.462, "b": 6.575, "c": 6.648, "alpha": 88.75, "beta": 66.87, "gamma": 67.61}, "sites": [["N", "2i", 0.3038, 0.702, 0.8062], ["H", "2i", 0.1634, 0.8279, 0.3002], ["H", "2i", 0.1956, 0.0512, 0.2907], ["H", "2i", 0.2775, 0.6725, 0.6686], ["H", "2i", 0.247, 0.1835, 0.6938], ["H", "2i", 0.2736, 0.5857, 0.9061], ["H", "2i", 0.2576, 0.2362, 0.9196], ["Ni", "1a", 0, 0, 0], ["S", "2i", 0.396, 0.3508, 0.2752], ["O", "2i", 0.1088, 0.9746, 0.2551], ["O", "2i", 0.1543, 0.2154, 0.8545], ["O", "2i", 0.2557, 0.5709, 0.4096], ["O", "2i", 0.369, 0.3419, 0.069], ["O", "2i", 0.3586, 0.1725, 0.399]], "relaxed_in": "r²SCAN+U+rVV10 (U = 2.4 eV on Ni)", "starting_structure": "a calculated one from the Open Quantum Materials Database"}, "values": {"sites": {"N": {"Vzz_1e21_V_per_m2": -6.59, "asymmetry": 0.6, "Vzz_axis": "at 64° to the line to its nearest atom, an H", "isotope": "14N", "quadrupole_coupling_size_MHz": 3.26, "highest_NQR_line_MHz": 2.93}, "H1": {"Vzz_1e21_V_per_m2": 3.52, "asymmetry": 0.15, "isotope": "2H", "quadrupole_coupling_size_MHz": 0.243, "highest_NQR_line_MHz": 0.192}, "H2": {"Vzz_1e21_V_per_m2": 3.71, "asymmetry": 0.14, "isotope": "2H", "quadrupole_coupling_size_MHz": 0.257, "highest_NQR_line_MHz": 0.201}, "H3": {"Vzz_1e21_V_per_m2": 3.0, "asymmetry": 0.12, "isotope": "2H", "quadrupole_coupling_size_MHz": 0.207, "highest_NQR_line_MHz": 0.161}, "H4": {"Vzz_1e21_V_per_m2": 3.52, "asymmetry": 0.13, "isotope": "2H", "quadrupole_coupling_size_MHz": 0.243, "highest_NQR_line_MHz": 0.19}, "H5": {"Vzz_1e21_V_per_m2": 3.08, "asymmetry": 0.1, "isotope": "2H", "quadrupole_coupling_size_MHz": 0.213, "highest_NQR_line_MHz": 0.165}, "H6": {"Vzz_1e21_V_per_m2": 3.59, "asymmetry": 0.12, "isotope": "2H", "quadrupole_coupling_size_MHz": 0.248, "highest_NQR_line_MHz": 0.194}, "Ni": {"Vzz_1e21_V_per_m2": 1.78, "asymmetry": 0.91, "isotope": "61Ni", "quadrupole_coupling_size_MHz": 6.98, "highest_NQR_line_MHz": 3.95}, "S": {"Vzz_1e21_V_per_m2": 3.04, "asymmetry": 0.12, "isotope": "33S", "quadrupole_coupling_size_MHz": 5.1, "highest_NQR_line_MHz": 2.56}, "O1": {"Vzz_1e21_V_per_m2": -15.4, "asymmetry": 0.59, "isotope": "17O", "quadrupole_coupling_size_MHz": 9.52, "highest_NQR_line_MHz": 2.7}, "O2": {"Vzz_1e21_V_per_m2": -13.3, "asymmetry": 0.72, "isotope": "17O", "quadrupole_coupling_size_MHz": 8.24, "highest_NQR_line_MHz": 2.28}, "O3": {"Vzz_1e21_V_per_m2": 12.8, "asymmetry": 0.07, "isotope": "17O", "quadrupole_coupling_size_MHz": 7.94, "highest_NQR_line_MHz": 2.38}, "O4": {"Vzz_1e21_V_per_m2": 13.1, "asymmetry": 0.1, "isotope": "17O", "quadrupole_coupling_size_MHz": 8.13, "highest_NQR_line_MHz": 2.43}, "O5": {"Vzz_1e21_V_per_m2": 12.7, "asymmetry": 0.19, "isotope": "17O", "quadrupole_coupling_size_MHz": 7.89, "highest_NQR_line_MHz": 2.35}}}, "ground_state": {"method": "r²SCAN+U+rVV10", "program": "our DFT code", "energy_above_hull_meV_per_atom": 60, "magnetic_order": "ferromagnetic", "kind_of_order_is_decided_in_this_method": false}, "notes_on_the_results": {"notes": ["By Löwdin's projections, N's p orbital along the axis of Vzz holds 1.70 electrons, and the two across it 1.32 each on average. These counts move charge from anions to cations, so they compare only between sites with like neighbours, and to about 0.03 electron. In our tests such counts followed large changes of a gradient, but not always those of about 10%.", "Where the asymmetry is near 1, Vzz's sign and axis say little.", "The remaining notes are on the crystal's structure and ground state.", "The magnetic order is undecided, since the lowest states are too close to rank with confidence.", "The gap depends on the order: in r²SCAN+U+rVV10 and on the same k-points, another state, with opposed spins and no net moment, has a gap that is 0.05 eV wider."]}, "run_times": {"this_property": ["Our DFT code, r²SCAN+U+rVV10 single point with electric field gradients (27 atoms, 180 k-points, spin-polarised): 53 s on 16 vCPUs (Intel Xeon).", "Our DFT code, r²SCAN+U+rVV10 single point (27 atoms, 180 k-points, spin-polarised): 68 s on 16 vCPUs (Intel Xeon).", "Together these used 32 vCPU-minutes."]}}